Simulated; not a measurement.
{"formula": "BaNp2F8", "space_group": "C2/m", "property": "effective masses", "method": {"name": "r²SCAN without spin–orbit coupling or phonons, as the bare bands' conductivity masses, averaged over each edge's carriers at 300 K", "program": "The DFT code and BoltzTraP2 26.3.1"}, "notes": ["A carrier's mass is the harmonic mean over directions.", "The distance to the next band is the least at one k-point, among the states within 0.1 eV of the edge.", "The moments are held in their order, which a real crystal may have lost at 300 K. Another order, even of nearly the same energy, can halve or double a heavy mass.", "Values are capped at 50 mₑ. A heavier mass is only rough, and the interpolation's noise can make it far too light.", "In reality an actinide's 5f bands are much changed by spin–orbit coupling and by correlation, which are left out, so the figures for any edge that is made of them are only a rough guide.", "The remaining notes are on the crystal's structure and ground state.", "A partly filled 5f shell has several states in r²SCAN, and a calculation can end in one that is up to 0.1 eV per atom above the lowest, with another gap and another ranking of the magnetic orders.", "The ground state's moments on neptunium are the spins alone, without the orbital moments that spin–orbit coupling brings. The real moments on neptunium, and their order, may be quite different, or they may vanish.", "r²SCAN puts the filled 5f levels of neptunium too high and the empty ones too low, so the real gap may be much wider than r²SCAN's, as it was by 1.5 to 2 eV in our tests of three dioxides.", "With spin–orbit coupling a gap in r²SCAN is usually too narrow, so it needn't be nearer the real one than the gap without.", "r²SCAN can choose the wrong magnetic order, or give one to a crystal that really has none."], "caution": "Some of these results are doubtful; see the notes after them.", "structure": {"cell": {"a": 7.285, "b": 10.971, "c": 4.408, "beta": 101.57}, "sites": [["Ba", "2a", 0, 0, 0], ["Np", "4h", 0, 0.3236, 0.5], ["F", "4g", 0, 0.2449, 0], ["F", "4i", 0.3764, 0, 0.2078], ["F", "8j", 0.187, 0.1373, 0.5722]], "relaxed_in": "r²SCAN", "starting_structure": "a calculated one from the Alexandria database"}, "values": {"electron_mass_mₑ": "over 50", "electron_masses_by_direction_mₑ": {"at 14° from [101]": "over 50", "at 15° from [10−1]": "over 50", "along b": "over 50"}, "electron_density_of_states_mass_mₑ": 36, "effective_density_of_conduction_states_at_300_K_per_cm3": 5.4e+21, "distance_to_the_next_conduction_band_of_its_spin_eV": 0.0, "hole_mass_mₑ": "over 50", "hole_masses_by_direction_mₑ": {"at 2° from a": "over 50", "across that direction": "over 50"}, "hole_density_of_states_mass_mₑ": 48, "effective_density_of_valence_states_at_300_K_per_cm3": 8.4e+21, "distance_to_the_next_valence_band_of_its_spin_eV": 0.0}, "ground_state": {"method": "r²SCAN", "program": "dft", "energy_above_hull_meV_per_atom": 31, "magnetic_order": "antiferromagnetic"}, "notes_on_the_results": {"notes": ["Electrons: 92 mₑ at 14° from [101], 190 at 15° from [10−1] and 290 along b, with a harmonic mean of 150. Their density-of-states mass, with all bands and valleys, is 36.1 mₑ. At the edge's own wavevector, the next band of its spin lies 0.04 eV higher. Among the states within 0.1 eV of the edge, that vertical distance falls to zero.", "Holes: 160 mₑ at 2° from a and 1700 across that direction, with a harmonic mean of 410. Their density-of-states mass, with all bands and valleys, is 48.2 mₑ. At the edge's own wavevector, the next band of its spin lies 0.01 eV lower. Among the states within 0.1 eV of the edge, that vertical distance falls to zero.", "The gap of these bands, 2.05 eV, is well under HSE06's, 3.83, so their edges may be other states than the real ones, or have other shapes.", "The magnetic cell is twice as large as the crystal's primitive cell. That folds the bands, so the next band can be the same one, brought from another wavevector.", "A check of the slopes at some points suggests that the interpolation makes the electrons about 9% too heavy."], "on_the_method": {"known_error": "We have no test on magnets or on bands as narrow as its electrons' and holes', whose masses depend strongly on the functional, and whose real carriers often hop as small polarons."}}, "run_times": {"this_property": ["r²SCAN single point with band energies, 4 runs (22 atoms, 120 k-points, spin-polarised): from 95 s to 5.8 min (both of those: bands at 320 k-points) on 16 vCPUs, summing to 11 min.", "BoltzTraP2, band interpolation and Boltzmann transport (22 atoms, 28 bands, 53 irreducible k-points): 10 s on 4 vCPUs (AMD EPYC).", "Together these used 2.9 vCPU-hours."]}}